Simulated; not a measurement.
{"formula": "Na3P", "space_group": "P6_3/mmc", "property": "infrared spectrum", "method": {"name": "r²SCAN, from the harmonic vibrations at Γ and the Born charges", "program": "dft", "known_error": "In our tests of r²SCAN on 200 measured infrared and Raman lines of 41 crystals, half of the frequencies were within 1.6% and nine in ten within 7%, soft ones worst, but no intensity was compared with a measurement."}, "notes": ["Only a few kinds of bond are examined in naming a mode's motion, so it may also stretch others.", "The lines are at their harmonic, transverse frequencies. Stability away from Γ wasn't calculated. Intensities are areas, averaged over directions and for a mole of the formula as it's written. A relative one has the largest as 100, and is null where symmetry forbids the line. Brackets give the direction of the field that is absorbed. Only the main shares of the kinetic energy are given."], "caution": "Some of these results are doubtful; see the notes after them.", "values": {"infrared_active_lines": 4, "strongest_line_cm-1": 147, "its_intensity_km_per_mol": 369, "total_intensity_km_per_mol": 1033, "highest_polar_longitudinal_frequency_cm-1": 275, "lines": [{"frequency_cm-1": 89, "symmetry": "E2g", "relative_intensity": null, "raman_active": true, "kinetic_energy": "P 53%, Na 47%"}, {"frequency_cm-1": 94, "symmetry": "E2u", "relative_intensity": null, "raman_active": false, "kinetic_energy": "Na 100%"}, {"frequency_cm-1": 110, "symmetry": "B1g", "relative_intensity": null, "raman_active": false, "kinetic_energy": "Na 94%"}, {"frequency_cm-1": 117, "symmetry": "A2u (∥ c)", "relative_intensity": 7, "raman_active": false, "kinetic_energy": "Na 89%"}, {"frequency_cm-1": 147, "symmetry": "B1g", "relative_intensity": null, "raman_active": false, "kinetic_energy": "Na 93%"}, {"frequency_cm-1": 147, "symmetry": "E1u (⊥ c)", "relative_intensity": 100, "raman_active": false, "kinetic_energy": "Na 61%, P 39%", "motion": "stretches Na–P"}, {"frequency_cm-1": 152, "symmetry": "E1g", "relative_intensity": null, "raman_active": true, "kinetic_energy": "Na 100%"}, {"frequency_cm-1": 163, "symmetry": "E2g", "relative_intensity": null, "raman_active": true, "kinetic_energy": "Na 85%", "motion": "stretches Na–P"}, {"frequency_cm-1": 202, "symmetry": "A2u (∥ c)", "relative_intensity": 84, "raman_active": false, "kinetic_energy": "P 58%, Na 42%", "motion": "stretches Na–P"}, {"frequency_cm-1": 213, "symmetry": "A1g", "relative_intensity": null, "raman_active": true, "kinetic_energy": "Na 100%"}, {"frequency_cm-1": 222, "symmetry": "B1g", "relative_intensity": null, "raman_active": false, "kinetic_energy": "P 87%", "motion": "stretches Na–P"}, {"frequency_cm-1": 226, "symmetry": "B2u", "relative_intensity": null, "raman_active": false, "kinetic_energy": "Na 100%"}, {"frequency_cm-1": 236, "symmetry": "E1u (⊥ c)", "relative_intensity": 89, "raman_active": false, "kinetic_energy": "Na 70%, P 30%", "motion": "stretches Na–P"}, {"frequency_cm-1": 241, "symmetry": "E2g", "relative_intensity": null, "raman_active": true, "kinetic_energy": "Na 68%, P 32%", "motion": "stretches Na–P"}]}, "structure": {"cell": {"a": 4.928, "c": 8.775}, "sites": [["Na", "2b", 0, 0, 0.25], ["Na", "4f", "1/3", "2/3", 0.5804], ["P", "2c", "1/3", "2/3", 0.25]], "relaxed_in": "r²SCAN", "starting_structure": "a measured one from the Crystallography Open Database"}, "ground_state": {"method": "r²SCAN", "program": "dft", "energy_above_hull_meV_per_atom": 0, "magnetic_order": "none"}, "notes_on_the_results": {"notes": ["By symmetry, the optical modes are A1g + E1g + 3E2g, seen in Raman spectra alone; 2A2u + 2E1u, seen in infrared spectra alone; and 3B1g + B2u + E2u, seen in neither.", "The second strongest line, at 236 cm⁻¹, is 89% as strong as the strongest, so a small error could make them change places.", "The Born charges, as means over directions and each element's atoms, are 0.91 for Na and −2.74 for P.", "The remaining notes are on the crystal's structure and ground state.", "At its size, the gap in r²SCAN is typically 20 to 40% too narrow, by our tests, and can be under half the real one."]}, "run_times": {"this_property": ["r²SCAN DFPT Γ-point phonons, permittivity and Born charges with their ground state (8 atoms, 196 k-points, 405-point k-mesh for the density and further k-points of its own for the field's response): 70 s on 16 vCPUs (Intel Xeon)."]}}